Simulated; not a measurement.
{"formula": "Zr2FePtBi2", "space_group": "I-42d", "property": "elastic stiffness", "method": {"name": "r²SCAN, from the stresses under strains of about 1% with the atoms relaxed, at 0 K", "program": "dft", "known_error": "In our tests of r²SCAN on semiconductors and insulators without moments, the bulk modulus was typically 6% from the measured one (167 crystals), and the shear modulus 4%, mostly too high (57)."}, "notes": ["The constants are the independent ones, in Voigt's notation, with x along a and y in the plane of a and b.", "The first three moduli are a polycrystal's, as Hill's means of Reuss's and Voigt's bounds, and they give the sound speeds and the Debye temperature. The hydrostatic bulk modulus is a single crystal's, in the limit of zero pressure. The minimum conductivity is Cahill's estimate of what vibrations alone would carry in the same solid fully disordered, at high temperature, and isn't the crystal's.", "An elastically stable crystal can still have unstable vibrations.", "The values leave out spin–orbit coupling.", "The remaining notes are on the crystal's structure and ground state.", "r²SCAN puts the magnetic metals Cr, Fe and Co too low in energy beside many of their compounds, so one that has been made can seem unstable, most of all where that element is among its competing phases."], "caution": "The crystal's structure or ground state is in some doubt; see the notes after the results.", "structure": {"cell": {"a": 6.374, "c": 12.62}, "sites": [["Zr", "8d", 0.2437, 0.25, 0.125], ["Fe", "4a", 0, 0, 0], ["Pt", "4b", 0, 0, 0.5], ["Bi", "8d", 0.7707, 0.25, 0.125]], "relaxed_in": "r²SCAN", "starting_structure": "a calculated one from the Open Quantum Materials Database"}, "values": {"bulk_modulus_GPa": 131, "shear_modulus_GPa": 56.2, "young_modulus_GPa": 148, "poisson_ratio": 0.31, "elastically_stable": true, "elastic_constants_GPa": {"C11": 220, "C12": 89.2, "C13": 82.7, "C33": 225, "C44": 52.8, "C66": 43.2}, "density_g_per_cm3": 11.0, "hydrostatic_bulk_modulus_GPa": 131, "bulk_modulus_bounds_GPa": [131, 131], "shear_modulus_bounds_GPa": [55.4, 57.1], "universal_anisotropy_index": 0.16, "bulk_over_shear_modulus": 2.32, "young_moduli_along_x_y_z_GPa": [172, 172, 181], "linear_compressibilities_along_x_y_z_per_TPa": [2.54, 2.54, 2.57], "longitudinal_sound_speed_km_per_s": 4.32, "transverse_sound_speed_km_per_s": 2.26, "mean_sound_speed_km_per_s": 2.53, "debye_temperature_K": 271, "minimum_lattice_thermal_conductivity_W_per_m_K": 0.64}, "ground_state": {"method": "r²SCAN", "program": "dft", "energy_above_hull_meV_per_atom": 71, "magnetic_order": "none"}, "notes_on_the_results": {"notes": ["The remaining notes are on the crystal's structure and ground state.", "Spin–orbit coupling narrows the gap in r²SCAN little, if at all. In our tests on such compounds of Pb, Bi or Po, that gap was typically 20 to 30% narrower than HSE06's, which may itself be too wide."]}, "run_times": {"this_property": ["r²SCAN relaxation in a fixed cell for the elastic constants, 5 runs (12 atoms, 200 k-points): from 11 s (1 step) to 66 s (4 steps) on 16 vCPUs (AMD EPYC), summing to 3.7 min."]}}